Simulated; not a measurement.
{"formula": "C8H10N6O2", "space_group": "P2_1/c", "property": "relaxed structure and formation energy", "method": {"name": "r²SCAN+rVV10", "program": "dft", "known_error": "On molecular and organic crystals with hydrogen in our tests, none with a Hubbard U, it put 14 formation energies 0.1 eV per atom below their measured enthalpies, and made volumes 5% too small, on average. Its competing phases and elements may have used any of our builds. Put on one zero, their energies agreed within 0.13 meV per atom in nine of ten, but about one magnetic run in fifty ended in another state."}, "notes": ["The hull is built from a list of measured and predicted phases of these elements, in the same method. Most of those were relaxed by a learned potential and then loosely by DFT, which in a few left the potential's cell as it was.", "The formation energy leaves out zero-point energy, which matters with so much hydrogen.", "The cohesive energy is relative to free atoms, and not to free molecules.", "An organic compound can lie far above the hull and still keep, since its bonds change only over high barriers.", "The groups are judged by their atoms' distances, and leave out bonds to metals.", "A label such as C1 counts that element's sites, in the structure's order.", "The formation energy is relative to graphite, H₂ molecules, O₂ molecules and N₂ molecules.", "Our list of phases has no other structure of this formula, so none was compared.", "In a crystal of molecules, the gap in r²SCAN+rVV10 was typically 35 to 45% narrower than by G₀W₀ in our tests."], "structure": {"cell": {"a": 3.936, "b": 8.959, "c": 13.274, "beta": 94.61}, "sites": [["C", "4e", 0.0405, 0.156, 0.0233], ["C", "4e", 0.0677, 0.6025, 0.5833], ["C", "4e", 0.1913, 0.5991, 0.3166], ["C", "4e", 0.2237, 0.0079, 0.7355], ["H", "4e", 0.0356, 0.1786, 0.8631], ["H", "4e", 0.0829, 0.7618, 0.4625], ["H", "4e", 0.1026, 0.116, 0.7247], ["H", "4e", 0.3167, 0.1731, 0.0322], ["H", "4e", 0.3458, 0.6053, 0.5967], ["O", "4e", 0.2904, 0.7299, 0.3092], ["N", "4e", 0.0541, 0.5486, 0.4015], ["N", "4e", 0.3887, 0.5395, 0.1609], ["N", "4e", 0.4649, 0.0833, 0.4026]], "relaxed_in": "r²SCAN+rVV10", "before_relaxation": {"source": "a measured one from the Crystallography Open Database", "space_group": "P2_1/c", "cell": {"a": 4.063, "b": 9.094, "c": 13.23, "beta": 94.45}, "sites": [["C", "4e", 0.037, 0.154, 0.024], ["C", "4e", 0.0658, 0.6015, 0.5828], ["C", "4e", 0.1936, 0.5949, 0.3165], ["C", "4e", 0.2433, 0.0125, 0.7381], ["H", "4e", 0.016, 0.1708, 0.8686], ["H", "4e", 0.0701, 0.7495, 0.4638], ["H", "4e", 0.165, 0.1064, 0.7306], ["H", "4e", 0.2791, 0.1688, 0.0315], ["H", "4e", 0.308, 0.6005, 0.5933], ["O", "4e", 0.2787, 0.7244, 0.3068], ["N", "4e", 0.0575, 0.5467, 0.4014], ["N", "4e", 0.4038, 0.5377, 0.1632], ["N", "4e", 0.4568, 0.0833, 0.3999]]}}, "values": {"formation_energy_eV_per_atom": -0.077, "energy_above_hull_meV_per_atom": 321, "cohesive_energy_eV_per_atom": 4.67, "band_gap_eV": 2.58, "gap_is_direct": false, "least_direct_gap_eV": 2.6, "density_g_per_cm3": 1.58, "volume_Å3_per_atom": 8.97, "magnetic_order": "none", "covalent_groups_of_non_metals_per_formula_unit": {"C8H10N6O2": 1}, "dimensions_of_bonding": 0, "is_polar": false, "nearest_neighbours_Å": {"C–H": 1.08, "N–N": 1.13, "C–O": 1.24, "C–N": 1.3}, "neighbours": {"C1 and C2": "2 H at 1.09 to 1.10 Å (107 to 108° apart), 1 N at 1.46 Å and 1 C at 1.52 Å (N–C–C 111°)", "C3": "1 O at 1.24 Å, 1 N at 1.36 Å and 1 C at 1.46 Å", "C4": "1 H at 1.08 Å, 1 N at 1.30 Å and 1 C at 1.46 Å (N–C–C 115°)", "H1, H2, H3, H4 and H5": "1 C at 1.08 to 1.10 Å", "O": "1 C at 1.24 Å", "N1": "3 C (1 at 1.36 and 2 at 1.46 Å)", "N2": "1 N at 1.13 Å and 1 C at 1.30 Å (N–N–C 178°)", "N3": "1 N at 1.13 Å"}, "lowest_mixture_of_other_formulas": [{"formula": "NH4CH2O2N", "space_group": "Ibam", "share_of_atoms": 0.423, "formation_energy_eV_per_atom": -0.731, "structure_is_from": "the Materials Project"}, {"formula": "C3H6N6", "space_group": "P2_1/c", "share_of_atoms": 0.385, "formation_energy_eV_per_atom": -0.23}, {"formula": "C", "share_of_atoms": 0.192}], "energy_above_that_mixture_meV_per_atom": 321}, "measured": ["Measured at 105 K: a = 4.063 Å, b = 9.094 Å, c = 13.230 Å and β = 94.45° (Kaupang et al., Acta Crystallographica E, 2013; COD 2238328). The relaxed volume is 4.3% smaller. In the measured cell, the relaxed fractional coordinates put every atom but H within 0.10 Å of its measured place, and every H within 0.28 Å. A measured place of H is often rough, above all where it was found with X-rays, which hardly see H and put it too near the atom that it is bonded to."], "notes_on_the_results": {"notes": ["DFT reaches this structure both by itself and after a learned potential has taken the relaxation's first steps. No distortion of lower symmetry was looked for, except any that an order of spins or orbitals brings, so the crystal may be unstable against one.", "The strongest bonds, judged by their lengths, form separate C₈H₁₀O₂N₆ groups, and the shortest contact between those is H–O at 2.09 Å. Between atoms other than H it is N–N at 2.98 Å.", "No moments survive from a start with parallel spins.", "The band gap is indirect, from a point near k = (0.5, 0.04, −0.38) to the zone-boundary point k = (0.5, 0, 0). At their nearest, the two edges' k-points lie 0.18 Å⁻¹ apart. The least direct gap lies at a point near k = (0.5, 0, −0.26). Here k is in the reciprocal axes of the conventional cell."]}, "run_times": {"relaxation_and_ground_state": ["The learned potential PET-MAD, first guess at the structure, which DFT may not use (52 atoms): 33 s on 4 vCPUs (AMD EPYC).", "r²SCAN+rVV10 single point, 2 runs (52 atoms, 20 k-points, spin-polarised): 10 to 12 s each on 16 vCPUs (AMD EPYC).", "r²SCAN+rVV10 relaxation, 5 runs (52 atoms): from 10 s (20 k-points, 2 steps) to 29 s (20 k-points, 14 steps) on 16 vCPUs (AMD EPYC), summing to 82 s.", "r²SCAN+rVV10 single point with band energies, 3 runs (52 atoms, 20 k-points): from 13 s (bands at 72 k-points) to 20 s (bands at 58 k-points) on 16 vCPUs (AMD EPYC), summing to 47 s.", "Together these used 42 vCPU-minutes."]}}